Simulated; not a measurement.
{"step": "SiH(CH3)3* → Si(CH3)3* + H*", "covered_by": "(CH3)3CN*, 5 in the cell, or 2.9 a nm²", "face": "Mo(110)", "about": "Part of a network of reactions for the thermal atomic layer deposition of Mo on itself. The slab was cut from the crystal at rev-vdW-DF2's lattice (a = 3.149 Å), and is 6.7 Å thick, with its lowest 50% of atoms held. In rev-vdW-DF2's tests of this slab with Cl, CO and an adatom, a finer k-mesh than the energies' moved an energy of adsorption by up to 0.03 eV (1.5%), a wider cell (where the site was the same) by 0.02 eV (0.8%), and more held layers by 0.02 eV (0.9%), where the percentages are of those energies' mean size. ", "method": "Plane-wave PAW DFT in our DFT code. rev-vdW-DF2 made the structures and vibrations, from starts that learned potentials proposed, and r²SCAN+rVV10, optB88-vdW and RPBE are single points on those structures. optB88-vdW is close kin to rev-vdW-DF2, so their agreement shows little. RPBE has no dispersion, so it binds large fragments too weakly, to the slab and to each other. A star marks what is adsorbed. Energies are electronic, with no zero-point energy unless they say so. PET-MAD ran with D3 dispersion. The slab is Mo100, with its lowest 50 atoms held, in a cell of 1.75 nm² by 25 Å, with a dipole correction. Its k-mesh is 2×2 shifted for structures and 3×3 for energies, which are extrapolated from a Gaussian smearing of 0.2 eV. Each energy had a search for lower electronic states. rev-vdW-DF2's also tested for a magnet, and the other methods have spin only where it found one. In a bond or a structure the slab's atoms are marked (s) and the layer's (l), and z is from the slab's highest atom under the layer alone. Atoms count as bonded within 1.22 times the sum of their covalent radii plus 0.1 Å, and hollows of different stacking aren't told apart. Wavenumbers are with the slab held still, so by the reduced mass the stretch of a bond to one of its atoms is too low, by up to about half where that atom is much the lighter. The layer is held still too, so the stretch of a heavy atom's bond to one of its light atoms can be several times too low. The layer's copies are spectators, and whatever the equation names is added to them. Every structure has that same count, which stay whole on the slab but are arranged anew, and its energy is taken against the layer alone, as its own search arranged it, which needn't be the lowest way. What is added can squeeze the spectators into the rest of a small cell, which can cost more than on a wide face at this coverage. Only a metal atom that is added, bare or in a complex, may bond to spectators, and not if one of its ligands is their like. Any other bond to one counts as another species, and so as another step. Whether such a layer would form, or last at a process's temperature, isn't tested here. Each reactant and product is at its lowest found, in a cell of its own with the whole layer. But SiH(CH3)3* was sought by landing the free molecule, so a lower form may lie behind a barrier. A path may pass through such a form, and the values still count from the given one.", "the_layer_alone_in_rev-vdW-DF2": {"copies_by_their_bonds": {"N to 3 Mo": 5}}, "search": "The learned potential PET-MAD began 18 scans and 40 guesses with the bonds half made, tried tops in 80 further arrangements of the spectators, and refined the lowest. DFT tried 2 of its lowest paths, and a lower one may exist. Moves between sites, of the spectators too, are taken to be faster than the step.", "known_errors": ["Against 15 barriers of small molecules on Ru, Rh, Ir and NiAl, derived from measurements (three are those of functionals that match molecular beams, one of them RPBE), the mean absolute error was 0.41 eV (46% of the mean size) in rev-vdW-DF2, 0.50 (55%) in r²SCAN+rVV10, 0.35 (39%) in optB88-vdW and 0.16 (18%) in RPBE. On average rev-vdW-DF2 put the 7 from the gas 0.56 eV (77%) too low, the 5 splittings on the surface 0.29 eV (31%) too low and the 3 recombinations 0.28 eV (22%) too high. In rev-vdW-DF2, 29 differences between them of over 0.2 eV (0.87 on average) were 58% off, and 86% had the right sign. So rev-vdW-DF2 missed our pass mark (0.2 eV and 25%, with differences under 50% off and 85% right in sign). RPBE met it. Trends between faces are barely tested. No measured case had a halogen, a precursor or a large ligand, or was on Mo or a silicide.", "That check is of clean faces. Among spectators only two values were checked, water's binding among O on Ru and CO's barrier to burning among O on Rh (with 0.44 of a layer, against the measured 0.5), and the mean absolute error was 0.18 eV (20% of the mean size) in rev-vdW-DF2, 0.33 (37%) in r²SCAN+rVV10, 0.18 (21%) in optB88-vdW and 0.27 (30%) in RPBE. These are too few for a pass.", "A lower arrangement may exist. A fragment that is no step's reactant has seldom had such a start.", "Of 161 random states and tops on covered faces, a search twice as long from another seed found one lower by over 0.1 eV for 29 (18%), by 1.12 eV at most, and only a higher one for 25. It found one for 1 of the 2 that had none.", "In 14 random cases with no spin in the narrower cells, VASP's r²SCAN+rVV10 gave the saddles' heights over their two ends within 0.008 eV of this program's on average (1.0% of their mean size), and 0.04 eV at worst."], "outcome": "The top is a saddle that was converged on DFT's forces, with a negative curvature along its mode. DFT relaxations from its two sides gave the structures before and after it. Those could stop at 0.05 eV/Å, so either may be a shelf and no true minimum. The saddle's mode hardly changes the reacting Si–H distance, so it's mainly another motion, such as a turn, a slide or an approach to the slab.", "top_above_the_reactants_eV": {"covered": {"rev-vdW-DF2": 0.55, "r²SCAN+rVV10": 0.39, "optB88-vdW": 0.64, "RPBE": 1.84, "range": "1.45 eV, 170% of their mean size (0.25 eV without RPBE)"}}, "top_above_the_free_molecule_eV": {"covered": {"rev-vdW-DF2": 0.17, "r²SCAN+rVV10": -0.03, "optB88-vdW": 0.1, "RPBE": 2.27, "range": "2.30 eV, 358% of their mean size (0.20 eV without RPBE)", "signs": "too near zero to tell"}}, "rates": {"about": "By transition-state theory, at kT/h over the highest in free energy of the top and the two sides, with no tunnelling, diffusion or count of equivalent paths. Where two fragments meet, a constant is per site, and is to be multiplied by both coverages. The adsorbate's atoms vibrate harmonically on a rigid slab, with imaginary modes and those under 50 cm⁻¹ raised to that, which understates the entropy of what is loosely bound. They leave out the layer's own vibrations and the entropy of its arrangements. The products apart have no energy here, so no rise to them is counted.", "°C": [200, 300, 400], "forward": {"rev-vdW-DF2_zero_point_change_to_the_top_eV": -0.04, "rev-vdW-DF2_prefactor_over_the_top_at_300_°C_per_s": "4.9e+10", "log10_rate_constant_per_s": {"rev-vdW-DF2": [5.3, 6.2, 6.8], "r²SCAN+rVV10": [7.0, 7.6, 8.0], "optB88-vdW": [4.3, 5.3, 6.1], "RPBE": [-8.5, -5.2, -2.8], "range": [15.5, 12.8, 10.8], "range_without_RPBE": [2.7, 2.3, 1.9]}}, "from_the_gas": {"about": "Of an ideal gas that is trapped at every collision, and then either leaves or takes this step, on 15 sites a nm². It assumes a free way to where the path begins, which may be a ready hole in the layer, so the real chance may be orders of magnitude lower.", "collisions_per_site_and_s_at_10_Pa": [9400.0, 8500.0, 7900.0], "log10_chance_per_collision_if_the_way_in_is_free": {"rev-vdW-DF2": [-7.3, -6.9, -6.6], "r²SCAN+rVV10": [-5.2, -5.2, -5.1], "optB88-vdW": [-6.6, -6.3, -6.1], "RPBE": [-29.7, -25.4, -22.3], "range": [24.5, 20.2, 17.2], "range_without_RPBE": [2.1, 1.7, 1.5]}}}, "in_rev-vdW-DF2": {"apart": {"SiH(CH3)3*": "it lies clear of the slab", "H*": "H to 3 Mo"}, "along_the_path": {"before": {"eV_against_the_top_on_the_structures_mesh": -0.1, "parting_Si5–H6_Å": 1.55, "bonded": "no bond to the slab"}, "top": {"eV_against_the_top_on_the_structures_mesh": 0.0, "parting_Si5–H6_Å": 1.59, "bonded": "Si to 1 Mo; H to 1 Mo"}, "after": {"eV_against_the_top_on_the_structures_mesh": -0.63, "parting_Si5–H6_Å": 2.79, "bonded": "Si to 3 Mo; H to 3 Mo; C to 1 Mo; H to 1 Mo"}}, "at_the_top": {"bonds_to_the_slab_Å": {"Si5–Mo(s)": [3.02], "H6–Mo(s)": [1.89]}, "own_bonds_Å": {"C1–Si5": 1.91, "Si5–H6": 1.59, "Si5–C7": 1.89, "Si5–C11": 1.87}, "bader_charge_e": -0.19, "bader_charges_e": {"C1": -0.66, "Si5": 2.6, "C7": -0.74, "C11": -0.72}, "work_function_eV": {"the_layer_alone": 3.5, "with_it": 3.33}, "wavenumbers_cm-1": "74i 87 116 123 147 162 179 232 238 248 267 318 379 603 636 682 691 724 763 803 819 835 1182 1227 1243 1255 1337 1353 1383 1397 1413 1418 1650 2753 2825 2912 2929 2937 2974 3006 3008 3063", "to_the_nearest_spectators_Å": ["H6–H(l) 1.94", "H13–H(l) 2.03", "H14–H(l) 2.10"], "structure_Å": "C1 0.00 0.00 4.50; H2 0.58 0.56 5.25; H3 -1.06 0.27 4.63; H4 0.11 -1.07 4.72; Si5 0.69 0.56 2.81; H6 -0.40 -0.14 1.88; C7 2.49 0.01 2.95; H8 2.91 0.59 3.79; H9 3.18 0.19 2.10; H10 2.56 -1.06 3.21; C11 0.36 2.39 2.97; H12 0.71 2.76 3.95; H13 -0.73 2.51 2.93; H14 0.78 3.07 2.19; Mo(s) -0.31 0.07 0.00; H(l) -1.45 -1.38 2.94; H(l) -0.91 4.53 2.70; H(l) 2.66 3.43 3.03"}}, "notes": ["Some of the clean face's values are from a cell of another width.", "The clean face's top is no saddle.", "In RPBE the reactant lies above the free molecule at this structure, so barriers and rates from that state mean little there."], "doubts": ["The barrier to getting through the layer from the gas has no estimate here, and may be what limits this step.", "Some of these results are doubtful; see the notes after them."], "notes_on_the_results": {"doubts": ["In rev-vdW-DF2 2 of 5 starts of SiH(CH3)3* on the clean face didn't stay as they were. The lowest of those became Si(CH3)3* + H*, 1.54 eV below the given state, which may be short-lived.", "On PET-MAD 35 of 112 starts of SiH(CH3)3* on the clean face broke up, so it may split as it lands. Its state is only the lowest that stayed whole."]}, "run_times": ["a search for a fragment's layers with the learned potential PET-MAD (226 atoms): 4,236 s on 16 vCPUs (AMD EPYC).", "anneals by molecular dynamics, and relaxations with a learned potential, and not DFT (170 atoms): 142 s on one shared H100.", "relaxations with a learned potential, and not DFT (170 atoms): 2 s on one shared H100.", "rev-vdW-DF2 relaxation of a slab in our DFT code, 4 runs (170 atoms): 277 to 563 s each on 16 vCPUs (AMD EPYC).", "a run of our DFT code that needed more memory, 2 runs (170 to 184 atoms): 297 to 947 s each on 16 vCPUs (AMD EPYC, Intel Xeon).", "rev-vdW-DF2 single point on a slab in our DFT code, with a search for lower electronic states, 2 runs (170 to 184 atoms): 303 to 331 s each on 32 vCPUs (AMD EPYC).", "a search for a fragment's poses with the learned potential PET-MAD (114 atoms): 666 s on 16 vCPUs (AMD EPYC).", "a search for a step's saddles with the learned potential PET-MAD, 2 runs (114 to 184 atoms): 3,266 to 3,522 s each on 16 vCPUs (AMD EPYC).", "a search for a fragment's poses among spectators with the learned potential PET-MAD (184 atoms): 863 s on 16 vCPUs (Intel Xeon).", "rev-vdW-DF2 search for a saddle and its ends in our DFT code, with the learned potential PET-MAD choosing the steps (184 atoms): 5,604 s on 16 vCPUs (Intel Xeon).", "r²SCAN+rVV10 single point on a slab in our DFT code, with a search for lower electronic states, 2 runs (170 to 184 atoms): 345 to 347 s each on 16 vCPUs (AMD EPYC).", "optB88-vdW single point on a slab in our DFT code, with a search for lower electronic states, 2 runs (170 to 184 atoms): 108 to 422 s each on 16 vCPUs (AMD EPYC, Intel Xeon).", "RPBE single point on a slab in our DFT code, with a search for lower electronic states, 2 runs (170 to 184 atoms): 95 to 134 s each on 16 vCPUs (AMD EPYC, Intel Xeon).", "rev-vdW-DF2 single point on a slab in our DFT code, with a search for lower electronic states (170 atoms): 82 s on 16 vCPUs (AMD EPYC).", "rev-vdW-DF2 force constants of an adsorbate by finite differences in our DFT code, 3 runs (184 atoms): 905 to 4,222 s each on 16 vCPUs (AMD EPYC, Intel Xeon)."]}